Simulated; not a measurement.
{"property": "migration barrier, by several methods", "host": "GaN", "host_structure": "wurtzite", "defect": "interstitial B", "charge": 1, "unpaired_electrons": 0, "definition": "The highest point of the lowest path that was found on which the guest can travel without end in at least one direction, counted from the defect's lowest form (a form is a relaxed local minimum), at a fixed charge and spin. As for diffusion in equilibrium, the path needn't pass through that form, though a guest that starts there has to get out of it first. The guest may take a host atom's site while that atom stays beside it (within 3.3 Å for the lowest form, unless the path has a lower one, and about 4.7 Å on the way, or 0.3 Å more in the larger cell). It leaves out the energy to form the defect, and any trapping at others. That path is r²SCAN's, for travel within the (0 0 1) plane. A rough first look in r²SCAN tried the charges +3, +1 and −1. This one was taken as the lowest of those over part of the gap. It needn't be the stable one at a given Fermi level.", "in_every_method": "The structures are r²SCAN's, in fixed supercells on the host's r²SCAN lattice, and the other methods' values are at those. A method shares the doubts of those that it builds on. There is no zero-point, thermal or spin–orbit term, and the two functionals have no added dispersion term. The values are for supercells with no spin polarisation, and a state with opposite moments on two parts of the defect can be lower. A charged cell has a uniform background, and no correction, which would nearly cancel in a barrier.", "check_against_measurements": "Only the two functionals were set against measurements of anything like this defect. The search can miss a lower form or path, which no later method would mend, and a measured barrier can include trapping or be along a harder direction.", "methods": [{"method": "r²SCAN", "program": "dft", "how": "Plane-wave PAW DFT, on the host's r²SCAN lattice, with the supercell fixed and all atoms free. Forms were relaxed from many starts and joined by climbing-image elastic bands, in r²SCAN at 420 eV, in 96 sites with one mean-value k-point. The search then went on from its low forms and hops in 300 sites with one mean-value k-point. In all it took 136 relaxations and 122 bands in r²SCAN. r²SCAN's barrier is from single points on the deciding structures, at 520 eV with 2×2×2 k-points. Those runs were made earlier, and aren't among the times below.", "known_error": "It missed 10 loosely measured barriers of interstitials, most in nitrides, by 0.43 eV on average (at worst 1.15 too low).", "barrier_eV": 1.42}, {"method": "HSE06", "program": "dft", "how": "r²SCAN's value, plus the change from r²SCAN to HSE06 in self-consistent single points, in 96 sites at 520 eV with one mean-value k-point.", "known_error": "With its own structures it did about as well as r²SCAN on those.", "barrier_eV": 1.33}, {"method": "RPA+ on r²SCAN's orbitals", "program": "dft", "how": "r²SCAN's value, plus the change from r²SCAN to exact exchange with random-phase correlation and a local short-range correction, evaluated once on r²SCAN's orbitals. That is for the whole cell of 96 sites at 500 eV, without the cores' correlation, at the one k-point (½, ½, 0).", "known_error": "It wasn't checked on this sort of defect, and was no nearer than r²SCAN to other guests' measured barriers. Another k-point moved its change by up to 0.24 eV in a test with a small gap, and by 0.03 or less in four others.", "barrier_eV": 1.44, "each_run_with_its_scf": ["32.0 minutes on 32 vCPUs, with 29 GiB", "29.8 minutes on 32 vCPUs, with 29 GiB"]}, {"method": "RPA+ on HSE06's orbitals", "program": "dft", "how": "HSE06's value, plus the change from HSE06 to exact exchange with random-phase correlation and a local short-range correction, evaluated once on HSE06's orbitals. That is for the whole cell of 96 sites at 500 eV, without the cores' correlation, at the one k-point (½, ½, 0).", "known_error": "It wasn't checked on this sort of defect, and was no nearer than r²SCAN to other guests' measured barriers. Other k-points moved its change by up to 0.05 eV in five hops in Si and Ge.", "barrier_eV": 1.44, "each_run_with_its_scf": ["39.6 minutes on 32 vCPUs, with 37 GiB", "35.3 minutes on 32 vCPUs, with 37 GiB"]}, {"method": "CCSD(T) embedded in RPA+", "program": "dft", "how": "The value in RPA+ on HSE06's orbitals, plus the change when coupled cluster with singles, doubles and perturbative triples replaces it for 58 electrons on and around 1 B, 2 N and 4 Ga, in the same cell and at the same k-point. It keeps about 8 to 11 virtual natural orbitals for each occupied one, with an MP2 correction for more. The rest of the crystal stays in RPA+.", "known_error": "It wasn't checked on this sort of defect, and was no nearer than r²SCAN to other guests' measured barriers. A larger region or more virtual orbitals moved it by up to 0.03 eV in five simple closed-shell hops.", "barrier_eV": 1.37, "each_run_with_its_scf_and_rpa": ["84.5 minutes on 32 vCPUs, with 40 GiB", "112.4 minutes on 32 vCPUs, with 40 GiB"]}], "warnings_in_those_runs": {"correlation_precision": "With these settings, the correlated method runs partly below double precision."}, "structures": {"about": "r²SCAN's places in the smaller cell, in Å, of the atoms near the change, at the minimum and then at the saddle, where like atoms are paired by nearness. The saddle needn't lie beside the minimum, so the arrows needn't show a single hop, and an atom's periodic image may be nearer to the guest than the place that is shown. A star marks CCSD(T)'s region.", "unit_cell_ang": [[3.183, 0.0, 0.0], [-1.591, 2.757, 0.0], [0.0, 0.0, 5.183]], "supercell_ang": [[0.0, 0.0, -10.367], [9.549, -5.513, 0.0], [-9.549, -5.513, 0.0]], "atoms": ["B* 0.00 0.00 0.00 → -1.23 -0.70 -0.73", "N* 0.00 1.18 -0.49 → -0.15 0.22 -0.12", "N* -1.63 -2.45 -0.14 → -1.49 -2.10 -0.13", "Ga* 0.00 -1.82 0.65 → 0.24 -1.56 0.73", "Ga* 0.00 0.50 -2.42 → -0.06 0.38 -2.28", "Ga* -1.78 1.52 0.53 → -1.68 1.41 0.56", "Ga* 1.78 1.52 0.53 → 1.59 1.32 0.49", "Ga -1.59 -2.35 -2.09 → -1.58 -2.27 -2.27", "N -3.17 0.42 -0.16 → -3.25 0.46 -0.07", "Ga -3.18 0.42 -2.12 → -3.04 0.34 -2.06", "Ga -3.16 -1.43 0.50 → -3.29 -1.38 0.55", "N 0.00 -1.40 -2.73 → 0.10 -1.48 -2.85", "N 1.66 3.28 -0.16 → 1.56 3.14 -0.16", "N -1.65 3.28 -0.16 → -1.58 3.18 -0.16", "N 1.64 1.37 -2.82 → 1.58 1.31 -2.73", "N -1.64 1.37 -2.82 → -1.59 1.41 -2.82", "N 1.63 -2.45 -0.14 → 1.67 -2.39 -0.15", "N 0.00 -1.52 2.56 → 0.04 -1.45 2.58", "N -3.17 -1.42 -2.73 → -3.24 -1.46 -2.81", "Ga 1.61 3.19 -2.12 → 1.58 3.16 -2.12", "Ga -1.60 3.19 -2.12 → -1.58 3.20 -2.13", "Ga 0.00 0.37 3.06 → 0.00 0.43 3.10", "Ga 0.00 4.10 0.48 → 0.00 4.10 0.49", "N -1.59 1.33 2.43 → -1.59 1.35 2.47", "N 1.59 1.33 2.43 → 1.58 1.33 2.43", "N 3.18 0.42 -0.16 → 3.16 0.41 -0.16"]}, "run_times": ["r²SCAN single point, in the DFT code, 2 runs (97 atoms): 10 to 12 s each on 16 vCPUs (AMD EPYC).", "HSE06 single point, in the DFT code, 2 runs (97 atoms): 65 to 66 s each on 16 vCPUs (AMD EPYC).", "RPA+ single point on r²SCAN's orbitals, in the DFT code, 2 runs (97 atoms): 1,786 to 1,925 s each on 32 vCPUs (AMD EPYC).", "RPA+ single point on HSE06's orbitals, in the DFT code, 2 runs (97 atoms): 2,122 to 2,379 s each on 32 vCPUs (AMD EPYC).", "CCSD(T) within RPA+ single point on HSE06's orbitals, in the DFT code, 2 runs (97 atoms): 5,070 to 6,745 s each on 32 vCPUs (AMD EPYC)."]}